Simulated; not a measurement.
{"formula": "Pd6CuBi", "space_group": "P4/mmm", "property": "orbital make-up of the electronic states", "method": {"name": "r²SCAN, with Löwdin's projections of the states", "program": "our DFT code", "known_error": "In our tests on 61 crystals, our DFT code and VASP agreed within 0.05 eV on a centre and 1 point on a share nine times in ten, but another choice of orbitals often changes a share by 10 to 60% of itself, and typically moves a centre by 0.1 eV, or by 0.3 for an early metal's d and 0.7 for a metal's p."}, "notes": ["Our DFT code projects the states on free atoms' orbitals, made orthogonal by Löwdin's method, and our own script averages over energy, so counts and shares are approximate.", "A shell's centre is the mean energy of the middle 80% of its filled states, over all its element's atoms, and its marks are the means around their 10% and 90% points. Its count includes its share of the bonds, so a formally empty shell has one too.", "Energies are from the Fermi level, and states are counted down to −12 eV, or −17 for Bi 6s and Bi 6p. A shell may have gaps between its marks, so its centre is a mean and needn't be a level. Weight in a distant band can pull a mark far out, and the centre too.", "Densities of states are of both spins, and are converged to about 5%, except beside narrow peaks and in dips. Those at the Fermi level are averaged over about 0.1 eV, so beside a steep edge they take in its tail.", "The rest of the states lies in shells that aren't named, such as most elements' outer s, or in no orbital, as between the atoms. Most metals' empty p shells aren't projected on, so their neighbours' counts and shares take in part of that weight.", "These states are calculated without spin–orbit coupling, which would split Bi 6p."], "values": {"filled_shells": {"Pd 4d": {"electrons_per_atom": 9.4, "centre_eV": -2.52, "lower_mark_eV": -4.4, "upper_mark_eV": -0.7}, "Cu 3d": {"electrons_per_atom": 9.8, "centre_eV": -1.92, "lower_mark_eV": -3.4, "upper_mark_eV": -0.8}, "Bi 6s": {"electrons_per_atom": 1.7, "centre_eV": -11.09, "lower_mark_eV": -12.5, "upper_mark_eV": -1.9}, "Bi 6p": {"electrons_per_atom": 2.9, "centre_eV": -4.48, "lower_mark_eV": -6.0, "upper_mark_eV": -1.4}}, "states_at_the_fermi_level_per_eV_per_atom": 0.74, "mean_states_per_eV_per_atom_in_ranges_from_the_fermi_level": {"−1.5 to 0 eV": 1.68, "−0.3 to 0 eV": 1.25, "0 to 0.3 eV": 0.56, "0 to 1.5 eV": 0.34}, "shares_at_the_fermi_level_percent": {"Pd 4d": 79, "Cu 3d": 4, "Bi 6p": 4, "Bi 6s": 1, "the rest": 12}, "states_at_the_fermi_level_per_eV_per_atom_of_its_element": {"Pd 4d": 0.78, "Cu 3d": 0.25, "Bi 6s": 0.078, "Bi 6p": 0.22}}, "structure": {"cell": {"a": 4.036, "c": 7.707}, "sites": [["Pd", "1a", 0, 0, 0], ["Pd", "1b", 0, 0, 0.5], ["Pd", "4i", 0, 0.5, 0.2332], ["Cu", "1c", 0.5, 0.5, 0], ["Bi", "1d", 0.5, 0.5, 0.5]], "relaxed_in": "r²SCAN", "starting_structure": "a calculated one from the Alexandria database"}, "ground_state": {"method": "r²SCAN", "program": "our DFT code", "energy_above_hull_meV_per_atom": 39, "magnetic_order": "none"}, "notes_on_the_results": {"notes": ["Within 1.5 eV of the Fermi level the density of states, per eV and atom and averaged over about 0.1 eV, is highest (2.74) at the lower end of that range. Within 1.5 eV of the Fermi level it is lowest (0.21) at +0.80 eV."]}, "run_times": {"this_property": ["Our DFT code, r²SCAN single point with density of states (8 atoms, 405 k-points, 2,304-point k-mesh for the density of states): 17 s on 16 vCPUs (AMD EPYC)."]}}